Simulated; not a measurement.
{"material": "amorphous La₃₅Sc₂₆Ti₂₃Zr₁₆ oxide", "nominal_atomic_percent": {"La": 12.99, "O": 62.89, "Sc": 9.65, "Ti": 8.53, "Zr": 5.94}, "how_its_cells_were_made": "The learned potential PET-MAD-S 1.6 cooled 6 melts of about 99 atoms (starting temperature 3800 to 4300 K) at 85 to 94 K/ps, with its pressure corrected to DFT's, to 45% of their starting temperature, and then to 300 K in a few ps. VASP, in r²SCAN+rVV10 without spin, then relaxed each glass's atoms and volume at 0 K. Springs kept the hot anions from pairing. So fast a quench leaves more disorder than a real glass has, and the composition may really crystallise or unmix.", "cells": 6, "density": {"method": "The volume that VASP's r²SCAN+rVV10 gave after the learned potential's quench.", "known_error": "It was 4% from the measured density (root mean square) in 45 oxide glasses and dense films.", "g_per_cm3": 5.09}, "thermal_conductivity": {"method": "Calculated by the harmonic theory of Allen and Feldman, in r²SCAN+rVV10 without spin, by our plane-wave PAW DFT code. That relaxed each cell's atoms again at its volume, to 0.003 eV/Å, and found its force constants by perturbation theory, at 500 eV and Γ. They were interpolated to 4×4×4 wavevectors, with the long-ranged forces of the Born charges. A mode's diffusivity sums its couplings to the others by the heat flux, and we gave that sum's delta function a Gaussian's standard deviation of 1 to 1.1 meV, which is four spacings of the lower half of the modes. The modes have Bose–Einstein statistics, and the structure is frozen at every temperature. Anharmonicity, the long free paths of sound waves, any electrons' heat and a film's interfaces are left out.", "known_error": "It usually reads low, and it failed its check on films. For about 55 bulk oxide glasses at room temperature, it gave a median 0.8 of the measured value, and 0.65 to 1.1 for eight in ten. About a quarter of those were measured as diffusivities, which we multiplied by our own heat capacities. For 19 oxide and nitride films the median was 0.8 too, but that range was 0.5 to 1.6, and it predicted the changes between one laboratory's films no better than assuming none. In–Zn and In–Ga–Zn oxides read 0.45 to 0.75, and no oxide of Hf or Zr could be checked. Other temperatures are nearly unchecked, and the cold values can be much lower still, as Si₃N₄'s was at 100 K.", "numerical_tests": "In tests on three to fourteen oxide cells each, other k-points, a higher cutoff or HSE06 moved the value at 300 K by under 2%. Twice the atoms moved Al₂O₃'s by 2%, and SiO₂'s by −1 ± 8%. VASP's force constants, with our own sum, agreed within 3% in two cells.", "cautions": ["Some of these results are doubtful; see the notes after them."], "at_300_k_w_per_m_k": 0.865, "its_standard_error_over_the_cells": 0.02, "by_cell_at_300_k_w_per_m_k": {"1": 0.796, "2": 0.878, "3": 0.831, "4": 0.862, "5": 0.934, "6": 0.887}, "thermal_diffusivity_at_300_k_mm2_per_s": 0.366, "by_temperature_w_per_m_k": {"100 K": 0.419, "150 K": 0.592, "200 K": 0.717, "250 K": 0.804, "300 K": 0.865, "400 K": 0.939, "500 K": 0.98, "600 K": 1.0}, "notes_on_the_results": {"cautions": ["In cell 5, the Bragg reflections are near or over our limit for a glass, so there may be some crystalline order.", "In cell 1, some interpolated modes away from Γ are imaginary, and are left out.", "In cell 1, halving or doubling the Gaussian changes the value at 100 K by 11%."]}}, "minimum_thermal_conductivity": {"method": "Cahill and Pohl's formula, for comparison, with the speeds of sound from Voigt's averages of VASP's r²SCAN+rVV10 elastic constants. For those a learned potential proposed how the ions follow a strain.", "known_error": "For about 75 oxides and nitrides, the value at 300 K was a median 1.0 times the measured one, and 0.7 to 1.6 for eight in ten. Such cells' Young's moduli average about a fifth under the measured ones, so the speeds are probably a tenth low.", "longitudinal_and_transverse_speeds_km_per_s": [5.51, 2.78], "at_300_k_w_per_m_k": 0.95, "at_high_temperature_w_per_m_k": 1.1}, "thermodynamics": {"method": "Our harmonic sums over the same r²SCAN+rVV10 modes of our DFT code, at constant volume.", "known_error": "They weren't checked against measurements. They leave out anharmonicity, expansion, the glass transition and the configurational entropy.", "heat_capacity_j_per_g_k": {"100 K": 0.192, "150 K": 0.294, "200 K": 0.37, "250 K": 0.425, "300 K": 0.464, "400 K": 0.512, "500 K": 0.538, "600 K": 0.554}, "vibrational_entropy_at_300_k_j_per_k_and_mole_of_atoms": 20.5, "zero_point_energy_mev_per_atom": 64.1}, "vibrations": {"method": "Our sums over the same harmonic r²SCAN+rVV10 modes and Allen–Feldman diffusivities of our DFT code, with the cells pooled. A participation ratio is 1 where all atoms share a mode's energy equally.", "known_error": "They weren't checked against measurements. In four cells of various glasses, VASP's wavenumbers agreed within about 5 cm⁻¹ (root mean square). So small a cell describes the lowest band poorly, and overstates a localised mode's participation ratio.", "columns": ["per cent of the modes", "their mean diffusivity in mm²/s", "per cent of the conductivity at 300 K", "their mean participation ratio at Γ", "per cent of the infrared intensity at Γ, by the Born charges of every cell"], "by_wavenumber_per_cm": {"0 to 50": [1.7, 0.931, 5.6, 0.13, 0.2], "50 to 100": [7.3, 0.523, 13.3, 0.2, 1.2], "100 to 150": [9.2, 0.42, 13.2, 0.28, 2.6], "150 to 200": [9.3, 0.373, 11.4, 0.41, 5.6], "200 to 250": [9.2, 0.34, 10.0, 0.43, 6.4], "250 to 300": [9.1, 0.325, 8.9, 0.42, 10.4], "300 to 350": [9.2, 0.319, 8.4, 0.42, 11.8], "350 to 400": [8.6, 0.326, 7.5, 0.4, 15.3], "400 to 450": [7.6, 0.308, 5.9, 0.38, 10.8], "450 to 500": [6.8, 0.289, 4.6, 0.35, 10.2], "500 to 550": [5.8, 0.294, 3.6, 0.32, 8.7], "550 to 600": [4.4, 0.32, 2.7, 0.31, 5.6], "600 to 650": [3.2, 0.327, 1.9, 0.29, 3.7], "650 to 700": [3.2, 0.31, 1.5, 0.27, 3.3], "700 to 750": [2.6, 0.249, 0.9, 0.2, 1.8], "750 to 800": [2.0, 0.18, 0.4, 0.11, 1.6], "800 to 850": [0.7, 0.107, 0.1, 0.05, 0.7], "850 to 900": [0.1, 0.111, 0.0, 0.04, 0.1]}}, "dielectric_response": {"method": "Perturbation theory in r²SCAN+rVV10 by our DFT code, on a shifted 2×2×2 mesh, with the ions' part from the harmonic modes at Γ. One soft mode can dominate that part in a cell, so these are medians over every cell.", "known_error": "These weren't themselves checked against measurements. In 356 oxide cells both constants were a median 2% above those of a method in VASP, whose static constant erred by about 25% against measured oxides. That one was 1.6 to 1.8 times too high for five of nine films with much La or Zr, and only 0.4 to 0.6 of the four highest measured constants, those of Nb₂O₅, SrTa₂O₆, LaLuO₃ and a bismuth borate.", "electronic_dielectric_constant": 4.48, "static_dielectric_constant": 23.0, "mean_born_charges_e": {"La": 4.27, "O": -2.54, "Sc": 3.79, "Ti": 4.47, "Zr": 4.98}}, "run_times": ["r²SCAN+rVV10 relaxation, perturbation theory with a field and Allen–Feldman sums in our DFT code, 6 runs (97 to 102 atoms): 559 to 709 s each on 16 vCPUs (AMD EPYC)."]}